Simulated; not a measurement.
{"formula": "AgZn2AlTe4", "space_group": "I-42m", "property": "band gap's change with temperature", "method": {"name": "the non-adiabatic theory of Allen, Heine and Cardona, with r²SCAN's electrons and harmonic phonons from displaced atoms in a supercell, and a learned potential's thermal expansion", "program": "VASP 6.6.1, with our DFT code for the Born charges, the electronic permittivity and the expansion's effect on the gap; UPET 0.3.1 for the learned potentials; phonopy 4.13.0 to test the phonons; and our own scripts for the force constants, the longest polar waves, Fröhlich's estimate and the expansion", "known_error": "In our tests on tetrahedral group IV, III–V and II–VI semiconductors, 12 slopes near 300 K were typically 12% off measurement, mostly too gentle, and 15 zero-point shifts 40% off (most against the values in Miglio et al., arXiv:2011.12765), mostly too large in size, but other crystals may err far more: in LiH the method missed nearly all of the gap's measured fall from 0 to 300 K."}, "notes": ["Each shift, and each change of the cell, is from the static crystal, whose atoms are at rest. A band edge's shift is positive upward in energy. The edges' wave vectors are the ground state's, and a real or warm crystal may order its valleys otherwise. Excitons, spin–orbit coupling and the phonons' anharmonicity are left out.", "The thermal expansion is by the quasi-harmonic approximation to first order, in the learned potential PET-OMAD, on a structure that the potential relaxed and DFT didn't. Its strains are put on the cell that is given, and DFT gives their effect on the gap.", "Such potentials' expansions are typically 10 to 20% off measurement, and sometimes far more, and they often err on which axis expands more.", "The phonons were calculated in one supercell, of 64 atoms and with one wave vector for its electrons, and interpolated to a mesh of 16×16×16, with a correction for longer polar waves.", "The interpolation has the atoms' dipoles but not their quadrupoles, which overstates the piezoelectric coupling to sound, and can steepen the gap's fall by a few hundredths of a meV/K.", "With Te, spin–orbit coupling can change an edge and its shift.", "The vibrations are calculated without rVV10, in the cell that was relaxed with it.", "The real gap of some compounds of Ag widens with warming. If this is such a crystal, even the slope's sign may be wrong. After our tests, and with our DFT code, this method gave PbTe +0.03 meV/K in all and −0.08 at a fixed lattice, against a measured +0.3 to +0.5 (quoted in arXiv:1809.02643).", "Fröhlich's binding, αħω, is what the field of the polar phonons alone would give a carrier at its band edge, and is only for comparison. Its mass is the square of the mean of √m over directions and over the edge's bands, a polar phonon's energy from the edge.", "The gap at 300 K is the ground state's gap without spin–orbit coupling plus the shift, so it has that gap's error.", "The remaining notes are on the crystal's structure and ground state.", "r²SCAN+rVV10 puts Cu's and Ag's filled d levels too high, so such a compound's gap is typically 0.6 to 1.1 eV too narrow, and can close.", "With spin–orbit coupling a gap in r²SCAN+rVV10 is usually too narrow, so it needn't be nearer the real one than the gap without."], "structure": {"cell": {"a": 6.202, "c": 12.129}, "sites": [["Ag", "2a", 0, 0, 0], ["Zn", "4d", 0, 0.5, 0.25], ["Al", "2b", 0, 0, 0.5], ["Te", "8i", 0.2406, 0.2406, 0.3719]], "relaxed_in": "r²SCAN+rVV10", "starting_structure": "a calculated one, made by putting other elements into a structure from the Materials Project or the Crystallography Open Database and relaxing it with the learned potential PET-OMat"}, "values": {"slope_at_300_K_meV_per_K": -0.36, "zero_point_shift_meV": -54, "shift_at_300_K_meV": -131, "change_from_0_to_300_K_meV": -77, "band_gap_at_300_K_in_r²SCAN+rVV10_eV": 1.48, "by_vibrations_at_a_fixed_lattice": {"slope_at_300_K_meV_per_K": -0.25, "zero_point_shift_meV": -37, "shift_at_300_K_meV": -93}, "by_thermal_expansion": {"slope_at_300_K_meV_per_K": -0.11, "zero_point_shift_meV": -17, "shift_at_300_K_meV": -39}, "valence_edge_at_a_fixed_lattice": {"at": "Γ", "slope_at_300_K_meV_per_K": 0.08, "zero_point_shift_meV": 18, "shift_at_300_K_meV": 34}, "conduction_edge_at_a_fixed_lattice": {"at": "Γ", "slope_at_300_K_meV_per_K": -0.17, "zero_point_shift_meV": -18, "shift_at_300_K_meV": -59}, "frohlich_coupling": {"hole": 0.44, "electron": 0.24}, "frohlich_binding_meV": {"hole": 12, "electron": 6}, "frohlich_mass_m_e": {"hole": 0.43, "electron": 0.13}, "mean_electronic_permittivity": 7.8, "mean_static_permittivity": 10.1, "mean_polar_phonon_meV": 26, "mean_phonon_meV": 17, "rms_displacement_along_one_axis_pm": {"Al": {"0 K": 5.4, "300 K": 11.0}, "Zn": {"0 K": 5.1, "300 K": 12.8}, "Ag": {"0 K": 5.0, "300 K": 15.1}, "Te": {"0 K": 4.0, "300 K": 11.0}}, "volume_change_in_a_learned_potential_percent": {"0 K": 0.38, "300 K": 0.74}, "axes_change_at_300_K_in_a_learned_potential_percent": {"a": 0.37, "c": 0.01}}, "ground_state": {"method": "r²SCAN+rVV10", "program": "our DFT code", "energy_above_hull_meV_per_atom": 5, "band_gap_eV": 1.62, "band_gap_with_spin_orbit_eV": 1.4, "magnetic_order": "none"}, "notes_on_the_results": {"notes": ["A second learned potential, PET-MAD, gives its own expansion, likewise of a structure that it relaxed, which moves the gap by −13 meV at 0 K and −25 meV at 300 K, with a slope of −0.073 meV/K.", "Halving that mesh moves the shifts at 0 and 300 K by 7 and 1 meV, and the slope by 0.03 meV/K.", "In VASP's runs for the vibrations, the gap between the wave vectors of the ground state's edges is 1.64 eV before any shift."]}, "run_times": {"this_property": ["Our DFT code, r²SCAN single point (8 atoms, 75 k-points): 9 s on 4 vCPUs (AMD EPYC).", "Our DFT code, r²SCAN DFPT permittivity and Born charges with their ground state (8 atoms, 75 k-points, 7×7×7 k-mesh for the density and further k-points of its own for the field's response): 39 s on 16 vCPUs (AMD EPYC).", "The learned potential PET-OMAD, relaxation, and quasi-harmonic phonons in supercells (8-atom unit cell): 87 s on 4 vCPUs (Intel Xeon).", "Our DFT code, r²SCAN+rVV10 single point, 7 runs (8 atoms, 200 k-points): 9 to 14 s each on 4 vCPUs (AMD EPYC), summing to 88 s.", "Our DFT code, r²SCAN+rVV10 single point with band energies, 8 runs (8 atoms, 36 k-points): from 8 s (bands at 10 k-points) to 17 s (bands at 31 k-points) on 4 vCPUs (AMD EPYC), summing to 98 s.", "The learned potential PET-MAD, relaxation, and quasi-harmonic phonons in supercells (8-atom unit cell): 2.8 min on 4 vCPUs (AMD EPYC)."]}}